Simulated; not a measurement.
{"formula": "Hg2Cd2ZnTe5", "space_group": "I-4m2", "property": "surface energy and band edges", "of": {"face": "(1 0 1)", "terminations": ["Hg, with Te at 0.23 Å and Zn at 0.89 Å beneath it as cut", "Te, with Cd at 0.23 Å and Te at 0.86 Å beneath it as cut"]}, "method": {"name": "r²SCAN+rVV10 on a slab", "program": "dft"}, "notes": ["The cut breaks 2.7 Cd–Te (2.81 to 2.82 Å), 2.7 Hg–Te (2.81 to 2.82 Å) and 1.3 Zn–Te (2.67 Å) bonds per nm², for the two new faces together.", "The slab's two sides differ, so its energy and stress are their means, and any pair of numbers is in the order of the terminations.", "The slab is bare and stoichiometric. A learned potential (PET-OMat) chose its cut.", "The values leave out spin–orbit coupling.", "The remaining notes are on the crystal's structure and ground state.", "The ground state's two gaps alone don't show whether spin–orbit coupling has inverted the bands.", "With spin–orbit coupling a gap in r²SCAN+rVV10 is usually too narrow, unless the bands are inverted, so it needn't be nearer the real one than the gap without."], "caution": "Some of these results are doubtful; see the notes after them.", "values": {"mean_surface_energy_J_per_m2": null, "ionisation_energy_eV": null, "electron_affinity_eV": null}, "structure": {"cell": {"a": 4.536, "c": 32.356}, "sites": [["Hg", "4e", 0, 0, 0.1985], ["Cd", "4e", 0, 0, 0.4046], ["Zn", "2a", 0, 0, 0], ["Te", "2c", 0, 0.5, 0.25], ["Te", "4f", 0, 0.5, 0.0438], ["Te", "4f", 0, 0.5, 0.6467]], "relaxed_in": "r²SCAN+rVV10", "starting_structure": "a calculated one, made by putting other elements into a structure from the Materials Project or the Crystallography Open Database and relaxing it with the learned potential PET-OMat", "slab": {"atoms": 50, "thickness_A": 22.5, "surface_cell": {"a": 4.54, "b": 16.49, "gamma": 97.9}}}, "ground_state": {"method": "r²SCAN+rVV10", "program": "dft", "energy_above_hull_meV_per_atom": 11, "magnetic_order": "none"}, "notes_on_the_results": {"notes": ["As cut, the slab seems to have an electric field inside, from a polar cut or from charge that passes between its sides, and it wasn't relaxed. Another termination of this face needn't have one. Such a field tilts a slab's levels, and makes its energy depend on its thickness. So its figures are unreliable, and none is given as a value.", "The remaining notes are on the crystal's structure and ground state.", "In r²SCAN+rVV10, a gap as narrow as this crystal's is often half the real one, or less."], "on_the_method": {"known_error": "None applies, since it gives no value."}}, "run_times": {"this_property": ["The learned potential PET-OMat, first guess at the structure, which DFT may not use (10 atoms): 8 s on 4 vCPUs (AMD EPYC).", "The learned potential PET-OMat, screening and relaxations of candidate slabs, 4 runs (at most 128 atoms): from 45 s (1 face) to 5.9 min (14 faces) on 16 vCPUs, summing to 8.7 min.", "r²SCAN+rVV10 single point, 13 runs: from 26 s (50 atoms, 3 k-points, cell with vacuum) to 3.8 min (50 atoms, 48 k-points, cell with vacuum) on 16 vCPUs (AMD EPYC), summing to 21 min.", "r²SCAN+rVV10 single point (20 atoms, 9 k-points, cell with vacuum): 33 s on 4 vCPUs (AMD EPYC).", "r²SCAN+rVV10 single point, 5 runs: from 46 s (10 atoms, 150 k-points) to 2.0 min (50 atoms, 7 k-points, cell with vacuum) on 4 vCPUs, summing to 6.3 min.", "r²SCAN+rVV10 single point (20 atoms, 25 k-points, cell with vacuum): 21 s on 16 vCPUs (AMD EPYC).", "r²SCAN+rVV10 single point (50 atoms, 10 k-points, cell with vacuum): 5 s on one H100 GPU.", "r²SCAN+rVV10 relaxation in a fixed cell (20 atoms, 16 k-points, cell with vacuum, 4 steps): 1.7 min on 4 vCPUs (Intel Xeon 6975P-C).", "r²SCAN+rVV10 relaxation in a fixed cell, 2 runs (50 atoms, cell with vacuum): 6 s (5 k-points, 4 steps) and 6 s (4 k-points, 6 steps) on one H100 GPU.", "r²SCAN+rVV10 relaxation in a fixed cell, 3 runs (cell with vacuum): from 62 s (40 atoms, 16 k-points, 5 steps) to 2.5 min (80 atoms, 5 k-points, 6 steps) on 16 vCPUs (AMD EPYC), summing to 5.8 min.", "r²SCAN+rVV10 single point with band energies, 3 runs (cell with vacuum): from 60 s (40 atoms, 25 k-points, bands at 13 k-points) to 4.9 min (80 atoms, 10 k-points, bands at 10 k-points) on 16 vCPUs (AMD EPYC), summing to 10 min.", "r²SCAN+rVV10 single point with band energies, 2 runs (10 atoms, bands at 1 k-point): 12 s (49 k-points) and 14 s (81 k-points) on 4 vCPUs (AMD EPYC).", "HSE06 single point with band energies (10 atoms, 49 k-points, bands at 1 k-point): 37 s on 16 vCPUs (AMD EPYC).", "HSE06 single point, 3 runs (cell with vacuum): from 70 s (20 atoms, 9 k-points) to 4.6 min (50 atoms, 4 k-points) on 16 vCPUs (AMD EPYC), summing to 10 min.", "Together these used 16 vCPU-hours and 17 s of an H100.", "These runs were for 5 cuts of its faces together."]}}